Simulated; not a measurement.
{"material": "amorphous La₀.₉Be₀.₁O₁.₄₅ on 4H-SiC", "family": "amorphous insulators on GaN and silicon carbide", "design": {"channel": "4H-SiC", "host": "La", "guest": "Be", "share": 0.1, "nitrogen": 0}, "what": "one cell of amorphous La₀.₉Be₀.₁O₁.₄₅", "formula": "Be4La34O55", "method": "Quenched from the melt with the learned potential PET-MAD, which also gave the vibrations, and relaxed with its cell in r²SCAN (our DFT code). The gap with vibrations is from one snapshot, so its difference from the gap at rest is noisy. A gap is at Γ. It passes over one filled level for every 20 anions, and up to as many empty ones that are spread over fewer than ten atoms. The optical permittivity is from r²SCAN in VASP.", "check_against_measurements": {"summary": "Barriers for holes were compared with 18 photoemission values from three groups, mostly of simple oxides on GaN. A change of insulator within one group's values was 0.63 eV off, against 1.03 eV for predicting no change, but among the metal oxides alone it was hardly better than predicting no change. Barriers for electrons failed the same check (1.6 eV off, no better than no change), and oxynitrides, the interface's own dipole and the other properties are unchecked.", "properties": {"barrier for holes": {"bar": "missed, with an error in a change of 0.63 eV, where 0.5 was allowed and predicting no change gives 1.03", "least_change_taken_as_resolved": "0.65 eV"}}, "failed": {"barrier for electrons": "an error in a change of 1.63 eV, against a bar of 0.50 and 1.60 for predicting no change"}}, "known_limit": "Against 12 measured cases on GaN and SiC, ten of this method's conduction edges were within about 0.8 eV, as often high as low. MgO's was about 3 eV too low, and that of an oxide of Al and Ti 1.5 eV too high. So a change in the barrier for electrons between insulators was no better than predicting none.", "caveats": ["By our own rule, a cell is partly crystallised if its cations' strongest Bragg peak is over half a perfect crystal's. Glassy ones have 0.15 to 0.4 of it, and some lie between.", "The hybrid's gaps of these glasses can miss those of real films by about 2 eV either way. Silica's is 9.9 eV against a measured 8.9 (Afanas'ev and Stesmans, 2000), and MgO's barriers on GaN are 2.3 eV for holes and 0.1 for electrons, against a measured 1.2 and 2.8 (Supardan and colleagues, 2019)."], "quench_ps": 14.1, "partly_crystallised": true, "density_g_cm3": 6.148, "optical_permittivity_zz": 4.244, "gap_ev": {"r2scan": 3.942, "hse06": 4.931, "dielectric_dependent_pbe0": 5.543, "dielectric_dependent_pbe0_with_vibrations": 5.319}, "cations": {"Be": {"anions_around": 3.5, "median_bond_angstrom": 1.6}, "La": {"anions_around": 6.588, "median_bond_angstrom": 2.477}}, "largest_force_left_ev_angstrom": 0.047, "structure_from_learned_potential": {"lattice_angstrom": [[11.465, 0.0, 0.0], [0.0, 11.465, 0.0], [0.0, 0.0, 11.465]], "sites_fractional": [["La", 0.2325, 0.5693, 0.44], ["La", 0.5111, 0.1662, 0.3114], ["La", 0.579, 0.9676, 0.0436], ["La", 0.9627, 0.995, 0.6684], ["O", 0.6116, 0.9068, 0.63], ["La", 0.0748, 0.7108, 0.7373], ["La", 0.4567, 0.732, 0.6672], ["La", 0.5241, 0.0909, 0.6801], ["O", 0.1496, 0.9483, 0.5575], ["Be", 0.6041, 0.4689, 0.99], ["O", 0.3546, 0.2121, 0.1593], ["O", 0.5142, 0.5189, 0.8944], ["La", 0.5644, 0.5387, 0.3853], ["La", 0.8791, 0.0708, 0.2562], ["O", 0.8939, 0.7383, 0.8377], ["O", 0.094, 0.9083, 0.8141], ["O", 0.3113, 0.0933, 0.9663], ["La", 0.0426, 0.8492, 0.4145], ["O", 0.2016, 0.7486, 0.3262], ["La", 0.4875, 0.2447, 0.9669], ["La", 0.822, 0.5965, 0.5655], ["O", 0.4232, 0.5102, 0.6588], ["Be", 0.0206, 0.1702, 0.0144], ["O", 0.0661, 0.6009, 0.5642], ["O", 0.5099, 0.8198, 0.884], ["La", 0.0918, 0.408, 0.0233], ["La", 0.9532, 0.8888, 0.9784], ["O", 0.2779, 0.1342, 0.5974], ["La", 0.1567, 0.6912, 0.1351], ["La", 0.7055, 0.8282, 0.7988], ["O", 0.8945, 0.8109, 0.5726], ["Be", 0.2637, 0.9977, 0.6116], ["O", 0.292, 0.5787, 0.0307], ["La", 0.1089, 0.1581, 0.4688], ["O", 0.6874, 0.3647, 0.933], ["O", 0.5236, 0.2097, 0.5138], ["La", 0.6166, 0.437, 0.7308], ["La", 0.4216, 0.8087, 0.3226], ["O", 0.7129, 0.2231, 0.6909], ["La", 0.7852, 0.7101, 0.2003], ["O", 0.6821, 0.5739, 0.0534], ["O", 0.2154, 0.3645, 0.7185], ["O", 0.8391, 0.4855, 0.7416], ["O", 0.0414, 0.1841, 0.6632], ["O", 0.4386, 0.619, 0.2298], ["O", 0.1311, 0.1926, 0.0886], ["O", 0.6891, 0.0715, 0.3602], ["O", 0.4071, 0.859, 0.1104], ["O", 0.6655, 0.4597, 0.5384], ["O", 0.6289, 0.3503, 0.322], ["La", 0.729, 0.9032, 0.4613], ["La", 0.7908, 0.1836, 0.8693], ["O", 0.1545, 0.501, 0.2344], ["O", 0.6271, 0.1591, 0.119], ["La", 0.3121, 0.5011, 0.8328], ["O", 0.4391, 0.2642, 0.7672], ["O", 0.9131, 0.0547, 0.4767], ["O", 0.8372, 0.9904, 0.8232], ["La", 0.2425, 0.0191, 0.1785], ["O", 0.9184, 0.0909, 0.0471], ["O", 0.3833, 0.0088, 0.328], ["O", 0.8278, 0.578, 0.3509], ["La", 0.8563, 0.5603, 0.9287], ["O", 0.2774, 0.7049, 0.7839], ["O", 0.6539, 0.6592, 0.6926], ["O", 0.9599, 0.699, 0.0829], ["O", 0.6276, 0.7631, 0.3448], ["O", 0.0843, 0.0234, 0.3056], ["O", 0.387, 0.4326, 0.3874], ["O", 0.1501, 0.3594, 0.4676], ["O", 0.5292, 0.4085, 0.0921], ["O", 0.5995, 0.0832, 0.8796], ["La", 0.3502, 0.4286, 0.1846], ["La", 0.7301, 0.3433, 0.1538], ["O", 0.8722, 0.2662, 0.2997], ["O", 0.3527, 0.9445, 0.6972], ["O", 0.1523, 0.8776, 0.0535], ["La", 0.3618, 0.3298, 0.5672], ["O", 0.8724, 0.8657, 0.3001], ["La", 0.4855, 0.6693, 0.0381], ["La", 0.211, 0.1855, 0.7965], ["La", 0.9759, 0.4353, 0.3309], ["Be", 0.2641, 0.2103, 0.0482], ["O", 0.7347, 0.8513, 0.0384], ["O", 0.9143, 0.4345, 0.1032], ["O", 0.4035, 0.6826, 0.4807], ["O", 0.2808, 0.3263, 0.971], ["La", 0.7421, 0.2659, 0.4855], ["O", 0.0682, 0.5314, 0.8585], ["O", 0.0124, 0.2524, 0.9049], ["La", 0.0196, 0.3939, 0.6726], ["La", 0.2955, 0.8889, 0.8918], ["O", 0.8998, 0.3965, 0.5135]]}, "structure_after_r2scan": {"lattice_angstrom": [[11.325, -0.119, 0.035], [-0.119, 11.449, -0.002], [0.035, -0.002, 11.747]], "sites_fractional": [["La", 0.2212, 0.5727, 0.4361], ["La", 0.5076, 0.1642, 0.3099], ["La", 0.5918, 0.9693, 0.0422], ["La", 0.9598, 0.9815, 0.6704], ["O", 0.618, 0.922, 0.6333], ["La", 0.0819, 0.7064, 0.7464], ["La", 0.4504, 0.7342, 0.6631], ["La", 0.5205, 0.0963, 0.6802], ["O", 0.1464, 0.945, 0.5578], ["Be", 0.61, 0.4705, 0.9781], ["O", 0.3511, 0.2106, 0.1569], ["O", 0.5357, 0.5388, 0.8832], ["La", 0.5477, 0.5455, 0.4103], ["La", 0.8731, 0.0713, 0.2556], ["O", 0.8939, 0.7403, 0.8366], ["O", 0.1, 0.9156, 0.8152], ["O", 0.3082, 0.0925, 0.9647], ["La", 0.0379, 0.8467, 0.4084], ["O", 0.1996, 0.7517, 0.3139], ["La", 0.486, 0.2387, 0.9642], ["La", 0.8319, 0.5995, 0.5582], ["O", 0.4259, 0.5127, 0.6519], ["Be", 0.0115, 0.1675, 0.0191], ["O", 0.0725, 0.5961, 0.581], ["O", 0.5137, 0.8196, 0.8837], ["La", 0.0935, 0.4042, 0.0274], ["La", 0.9524, 0.8881, 0.9777], ["O", 0.2733, 0.1315, 0.6143], ["La", 0.1565, 0.6842, 0.13], ["La", 0.702, 0.8236, 0.7921], ["O", 0.8953, 0.809, 0.5665], ["Be", 0.2599, 0.9933, 0.6189], ["O", 0.3033, 0.5779, 0.0311], ["La", 0.1026, 0.1495, 0.4783], ["O", 0.6934, 0.3668, 0.9265], ["O", 0.5165, 0.2119, 0.5109], ["La", 0.6224, 0.4373, 0.7255], ["La", 0.4229, 0.8081, 0.3172], ["O", 0.7135, 0.2279, 0.6846], ["La", 0.7929, 0.7036, 0.2058], ["O", 0.6908, 0.5663, 0.0577], ["O", 0.2121, 0.3625, 0.7281], ["O", 0.8436, 0.4939, 0.7371], ["O", 0.028, 0.1785, 0.6712], ["O", 0.4479, 0.618, 0.232], ["O", 0.1262, 0.1876, 0.087], ["O", 0.6797, 0.0631, 0.3559], ["O", 0.42, 0.8599, 0.1124], ["O", 0.6713, 0.4557, 0.5334], ["O", 0.6078, 0.3661, 0.3104], ["La", 0.726, 0.8999, 0.4635], ["La", 0.7939, 0.1853, 0.8578], ["O", 0.1599, 0.4933, 0.2305], ["O", 0.6231, 0.1624, 0.1207], ["La", 0.3243, 0.4965, 0.8378], ["O", 0.4524, 0.2815, 0.7687], ["O", 0.908, 0.0522, 0.4794], ["O", 0.8344, 0.9878, 0.8254], ["La", 0.2384, 0.017, 0.1776], ["O", 0.9093, 0.0851, 0.0511], ["O", 0.378, 0.0063, 0.3229], ["O", 0.8949, 0.6069, 0.3553], ["La", 0.8605, 0.56, 0.9297], ["O", 0.2825, 0.7003, 0.7902], ["O", 0.6534, 0.6717, 0.6626], ["O", 0.9578, 0.7017, 0.0789], ["O", 0.6321, 0.7475, 0.3583], ["O", 0.0815, 0.0279, 0.3073], ["O", 0.3701, 0.4397, 0.3954], ["O", 0.1462, 0.3522, 0.4782], ["O", 0.5211, 0.4117, 0.0683], ["O", 0.5982, 0.085, 0.877], ["La", 0.3609, 0.4297, 0.1894], ["La", 0.7208, 0.3503, 0.1506], ["O", 0.8556, 0.2672, 0.2978], ["O", 0.3534, 0.9372, 0.6961], ["O", 0.1573, 0.872, 0.0515], ["La", 0.3534, 0.331, 0.5726], ["O", 0.868, 0.8691, 0.2979], ["La", 0.4983, 0.6699, 0.04], ["La", 0.1933, 0.1819, 0.8051], ["La", 0.9802, 0.4268, 0.3269], ["Be", 0.2611, 0.2087, 0.0482], ["O", 0.7344, 0.8406, 0.049], ["O", 0.916, 0.4369, 0.1113], ["O", 0.3869, 0.6916, 0.4804], ["O", 0.2779, 0.3229, 0.9703], ["La", 0.7364, 0.2662, 0.482], ["O", 0.0705, 0.536, 0.8735], ["O", 0.0046, 0.2489, 0.9112], ["La", 0.0175, 0.393, 0.6667], ["La", 0.3034, 0.8895, 0.8944], ["O", 0.9003, 0.3944, 0.5073]]}, "run_times": ["r²SCAN and HSE06 on the channel's crystal in our DFT code (8 atoms): 8 s on 16 vCPUs (Intel Xeon).", "melt, quench and vibrations of the glass with PET-MAD, 6 runs (93 atoms): 639 to 1,946 s each on 4 vCPUs (AMD EPYC, Intel Xeon).", "r²SCAN relaxation of the glass in our DFT code, 6 runs (93 atoms): 213 to 962 s each on 16 vCPUs (AMD EPYC).", "levels of the glass in our DFT code, once with HSE06 and twice with dielectric-dependent PBE0, 6 runs (93 atoms): 287 to 859 s each on 16 vCPUs (AMD EPYC, Intel Xeon).", "melt and quench of the insulator on the channel with PET-MAD, 10 runs (268 atoms): 669 to 3,653 s each on 16 vCPUs (AMD EPYC, Intel Xeon).", "r²SCAN relaxation of the stack in our DFT code, 10 runs (364 atoms): 246 to 548 s each on 16 vCPUs (AMD EPYC, Intel Xeon)."]}